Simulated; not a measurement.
{"formula": "C7H11LaN10O6", "space_group": "I2_12_12_1", "property": "orbital make-up of the electronic states", "method": {"name": "r²SCAN+rVV10, with Löwdin's projections of the states", "program": "our DFT code", "known_error": "In our tests on 61 crystals, our DFT code and VASP agreed within 0.05 eV on a centre and 1 point on a share nine times in ten, but another choice of orbitals often changes a share by 10 to 60% of itself, and typically moves a centre by 0.1 eV, or by 0.3 for an early metal's d and 0.7 for a metal's p."}, "notes": ["Our DFT code projects the states on free atoms' orbitals, made orthogonal by Löwdin's method, and our own script averages over energy, so counts and shares are approximate.", "A shell's centre is the mean energy of the middle 80% of its filled states, over all its element's atoms, and its marks are the means around their 10% and 90% points. Its count includes its share of the bonds, so a formally empty shell has one too.", "Energies are from the valence-band top, and states are counted down to −12 eV. A shell may have gaps between its marks, so its centre is a mean and needn't be a level. Weight in a distant band can pull a mark far out, and the centre too.", "The shares of the highest filled and the lowest empty state are means over any states that are degenerate with them. Those within 0.3 eV can differ, since a flatter band nearby can outweigh that state.", "The rest of the states lies in shells that aren't named, such as most elements' outer s, or in no orbital, as between the atoms. Most metals' empty p shells aren't projected on, so their neighbours' counts and shares take in part of that weight.", "The d shell of La is wide enough to take in part of the neighbours' states, so its weight in the filled states can be too high.", "The f shell of La is empty in the free atom, so its count is mixed in from other states, and its weight in the filled states depends much on the projection.", "The remaining notes are on the crystal's structure and ground state.", "The gap in r²SCAN+rVV10 is typically 20 to 30% too narrow, by our tests."], "caution": "Some of these results are doubtful; see the notes after them.", "values": {"filled_shells": {"La 5d": {"electrons_per_atom": 1.1, "centre_eV": -3.1, "lower_mark_eV": -6.6, "upper_mark_eV": -0.8}, "La 4f": {"electrons_per_atom": 0.2, "centre_eV": -2.04, "lower_mark_eV": -5.6, "upper_mark_eV": -0.4}, "C 2p": {"electrons_per_atom": 2.5, "centre_eV": -5.09, "lower_mark_eV": -10.4, "upper_mark_eV": -0.7}, "O 2p": {"electrons_per_atom": 4.9, "centre_eV": -3.17, "lower_mark_eV": -7.1, "upper_mark_eV": -0.7}, "N 2p": {"electrons_per_atom": 3.4, "centre_eV": -3.33, "lower_mark_eV": -9.4, "upper_mark_eV": -0.6}, "H 1s": {"electrons_per_atom": 0.5, "centre_eV": -6.03, "lower_mark_eV": -8.5, "upper_mark_eV": -3.1}}, "shares_within_0.3_eV_of_the_valence_band_top_percent": {"N 2p": 47, "C 2p": 29, "O 2p": 17, "H 1s": 2, "La 5d": 1, "the rest": 5}, "shares_within_0.3_eV_of_the_conduction_band_bottom_percent": {"C 2p": 52, "N 2p": 39, "La 5d": 2, "La 4f": 2, "O 2p": 1, "the rest": 3}, "shares_of_the_highest_filled_state_percent": {"N 2p": 52, "C 2p": 41, "O 2p": 4, "H 1s": 1, "the rest": 2}, "shares_of_the_lowest_empty_state_percent": {"C 2p": 50, "N 2p": 40, "La 5d": 3, "La 4f": 2, "O 2p": 1, "the rest": 3}}, "structure": {"cell": {"a": 8.958, "b": 12.958, "c": 12.53}, "sites": [["La", "4c", 0, 0.25, 0.2146], ["C", "4a", 0.1553, 0, 0.25], ["C", "4a", 0.3205, 0, 0.25], ["C", "4b", 0.25, 0.2274, 0], ["C", "4b", 0.25, 0.3393, 0], ["C", "4b", 0.25, 0.5444, 0], ["C", "8d", 0.1632, 0.4889, 0.0713], ["O", "4b", 0.25, 0.843, 0], ["O", "4c", 0, 0.25, 0.4173], ["O", "8d", 0.0899, 0.0832, 0.2715], ["O", "8d", 0.2339, 0.2798, 0.7238], ["N", "8d", 0.0447, 0.45, 0.7406], ["N", "8d", 0.0952, 0.0837, 0.7341], ["N", "8d", 0.1628, 0.1691, 0.0613], ["N", "8d", 0.1633, 0.3856, 0.0725], ["N", "8d", 0.1977, 0.0719, 0.0365], ["H", "4b", 0.25, 0.6279, 0], ["H", "8d", 0.0797, 0.2212, 0.4614], ["H", "8d", 0.0914, 0.473, 0.3712], ["H", "8d", 0.2427, 0.1107, 0.5605], ["H", "8d", 0.1702, 0.2179, 0.7258], ["H", "8d", 0.171, 0.3418, 0.7313]], "relaxed_in": "r²SCAN+rVV10", "starting_structure": "a measured one from the Crystallography Open Database"}, "ground_state": {"method": "r²SCAN+rVV10", "program": "our DFT code", "energy_above_hull_meV_per_atom": 209, "magnetic_order": "none"}, "notes_on_the_results": {"notes": ["What a shell has below the lowest energy that is counted, as in the 2s bands of N, O and F, is left out, so its count can be short. That limit may run through a band here, so the marks and centres of C 2p may depend on it."]}, "run_times": {"this_property": ["Our DFT code, r²SCAN+rVV10 single point with density of states (70 atoms, 4×4×4 k-mesh, 8×8×8 k-mesh for the density of states): 5.2 min on 16 vCPUs (AMD EPYC)."]}}